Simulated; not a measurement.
{"formula": "Ba4In2Te2S5", "space_group": "P4/mbm", "property": "vacancy", "of": {"defect": "In vacancy", "charge": 0}, "method": {"name": "r²SCAN+rVV10 supercell, relaxed in a fixed cell", "program": "dft", "known_error": "In 25 pure metals the vacancy's energy was 0.3 eV from the measured one on average and up to 1.1 eV off, and five vacancies other than O's in compounds with a gap were 0.2 to 1.1 eV too low; no alloy or metallic compound was checked, and of magnetic compounds only two oxides, whose O vacancies were 0.3 and 0.9 eV too high."}, "notes": ["It is in a supercell of 78 atoms that repeats every 11.8 Å.", "In the compound the chemical potential of In is at most its element's, and wherever it is lower, the vacancy costs less by as much.", "Only the neutral defect was calculated, though in a crystal with a gap a charged one may cost less.", "The values leave out spin–orbit coupling.", "The remaining notes are on the crystal's structure and ground state.", "The gap in r²SCAN+rVV10 is typically 20 to 30% too narrow, by our tests.", "With spin–orbit coupling a gap in r²SCAN+rVV10 is usually too narrow, so it needn't be nearer the real one than the gap without."], "structure": {"cell": {"a": 8.37, "c": 11.042}, "sites": [["Ba", "4e", 0, 0, 0.2815], ["Ba", "4g", 0.1576, 0.6576, 0], ["In", "4f", 0, 0.5, 0.3396], ["Te", "4h", 0.185, 0.685, 0.5], ["S", "2a", 0, 0, 0], ["S", "8k", 0.3433, 0.8433, 0.1952]], "relaxed_in": "r²SCAN+rVV10", "starting_structure": "a calculated one from the Materials Project"}, "values": {"formation_energy_with_its_atom_put_in_its_element_eV": 3.77, "the_same_with_no_atom_moved_eV": 4.98, "element_as": "fcc In (space group Fm-3m)", "change_of_net_moment_muB": 1.0}, "ground_state": {"method": "r²SCAN+rVV10", "program": "dft", "energy_above_hull_meV_per_atom": 0, "magnetic_order": "none"}, "notes_on_the_results": {"notes": ["Relaxing moves the nearest atoms: 2 S by 0.58 Å inwards; 2 Te by 0.02 Å outwards on average. The only distance that shortens by 0.4 Å or more, to under 3.6 Å, is S–S, from 3.71 to 2.12 Å.", "The crystal's gap in r²SCAN+rVV10 is 2.39 eV, and the vacancy leaves 1.0 empty states in it, about 0.5 eV above the valence band. Further empty levels lie down to about 0.2 eV under the conduction band.", "A learned potential (PET-OMat) gave DFT its first guess. It also pushed the atoms around this vacancy to look for other minima, and the lowest that it reached in that way led DFT to a higher form. Five further starting structures for DFT had a new bond between two of the vacancy's anions, or one anion moved into the empty site. Those gave no clearly lower form. Also relaxed: the same site from a pushed guess, 0.55 eV higher (its largest move is Te's 1.90 Å and its shortest new contact is Te–Te at 2.79 Å); the same site from a starting structure with bonded anions, 0.70 eV higher (its largest move is Te's 1.10 Å and its shortest new contact is S–Te at 2.46 Å)."]}, "run_times": {"this_property": ["The learned potential PET-OMat, relaxations of a supercell with a vacancy (77 atoms, 1 defect position): 82 s on 16 vCPUs (AMD EPYC).", "r²SCAN+rVV10 relaxation in a fixed cell, 17 runs (4 k-points): from 29 s (78 atoms, 4 steps) to 2.0 min (77 atoms, spin-polarised, 7 steps) on 16 vCPUs (AMD EPYC), summing to 22 min.", "r²SCAN+rVV10 single point, 18 runs (77 atoms, spin-polarised): from 40 s (4 k-points) to 71 s (9 k-points) on 16 vCPUs (AMD EPYC), summing to 15 min.", "r²SCAN+rVV10 single point, 2 runs (26 atoms): 22 s (12 k-points) and 22 s (27 k-points) on 4 vCPUs (AMD EPYC).", "Together these used 11 vCPU-hours.", "Its runs, timed or not, include those on the perfect crystal, but not any shared ones behind its element's energy."]}}